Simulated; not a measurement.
{"material": "amorphous SiO₂/largely crystalline HfO₂ with an oxide layer of Bi, at 3.6×10¹⁴ cations/cm²", "family": "thinner and thicker dipole layers between amorphous silica and largely crystalline hafnia", "design": {"dopant": "Bi", "codopant": null, "share": 50, "cations": 4}, "added_cations_1e14_per_cm2": {"Bi": 3.63}, "method": "Learned potentials made this structure. NEP89 quenched the two films, and PET-MAD relaxed them, and then, with every mass set to 25 u, melted the middle of the stack at 5000 K, held it at 3200 K for 4.5 ps, cooled it to 1400 K in 9 ps and then to 100 K, and relaxed it. r²SCAN at 500 eV (PAW, Γ point, dipole correction) then relaxed it for up to 12 steps, towards 0.12 eV/Å. Atoms tagged 0 stayed where the potentials put them, and those tagged 2 moved as one body. The undoped stacks' and crystalline oxides' values were calculated beforehand in the DFT code, with the same PAW files. A threshold shift is the vacuum step of a blank, which is the same stack with a layer of HfO₂, less this stack's. The blank's layer has as many cations as this one. What HSE06 adds to the blank is taken from a blank with eight. No cell was tested for whether bonds still join the silica to the hafnia.", "check_against_measurements": "At this dose the method failed its check. With La, Al and Y, mean shifts from the blank were 0.165 V off, where predicting no shift gives 0.166, though the three came out in the measured order. From the stack with no layer, which wasn't the check's zero, they were 0.05 V off. The measured values were interpolated or scaled from other doses, and the other elements and quantities are unchecked at this one. No measured shift was compared for Bi.", "limits": "There is no silicon channel, gate metal or fixed charge, and the layer was put at the interface by hand. The potentials have no explicit long-range electrostatics. PET-MAD's energies favour large dipoles more than r²SCAN's do, so it probably exaggerates differences between layers. The slab's free faces can set its gap. The melt's height is fixed by an assumed volume for each oxide, which the added thickness mostly repeats.", "note": "This is one small glass. Its step scatters from glass to glass by 0.6 to 1.2 V, depending on the layer, so only the mean of many is a prediction. A state's shares are as the DFT code divides it among the atoms, and another division would give other shares.", "zero_of_the_shifts": "The blank only adds HfO₂ to HfO₂, which should shift nothing, yet its vacuum step lies 0.21 ± 0.05 V from that of the stack with no layer, for an unknown cause. So the zero of these shifts is unsure by about that much, and those from the blank were mostly more negative than the measured ones.", "threshold_shift_of_all_cells_V": {"mean": -0.483, "standard_error": 0.069, "cells": 128, "mean_from_the_stack_with_no_layer": -0.269}, "r2SCAN": {"vacuum_step_hafnia_less_silica_eV": -1.899, "slab_gap_eV": 3.81, "highest_filled_state_shares": {"O": 0.81, "Si": 0.02, "Hf": 0.02, "Bi": 0.15}, "lowest_empty_state_shares": {"O": 0.39, "Si": 0.0, "Hf": 0.61, "Bi": 0.0}, "threshold_shift_V": -0.472, "largest_force_left_eV_per_angstrom": 0.098, "dopants": {"Bi": {"effective_coordination_number": 4.07, "oxygen_bond_angstrom": 2.221, "share_of_its_oxygens_on_Si": 0.64, "share_of_its_oxygens_on_Hf": 0.36}}, "Si_O_Si_bridges": 39, "oxygens_on_one_Si": 18, "O_O_bonds": 0}, "structure_from_the_learned_potentials": {"cell_angstrom": [10.5, 10.5, 29.0], "elements": "O O Si O Si Si Si O O O O Si O O O O O O O Si O Si O Si O Si Si O O Si O Si O O O O O Si O O Si O Si Si O O Si O O O O Si Si O O O Si O Si O O O O O O O O Si O Si Si O O O O O Hf O O Hf Hf Hf O O Hf O O O O O Hf O O Hf Hf Hf Hf O O O O O Hf O Hf O O O Hf O O O O O O O Hf Hf Hf Hf Hf O Hf Hf O O O O O O Hf O O Hf O O O Hf O O Hf O O O O Bi Bi Bi O O O Bi O O", "tags": "1010111001001001011010101001001001000011101110100000010011100111011000101121211111112112222112121211112112212112222211111121211111112111122111111111111111", "positions_angstrom": [[3.375, 1.097, 10.254], [4.858, 1.587, 7.942], [5.781, 6.004, 10.532], [4.294, 5.002, 7.02], [1.294, 5.071, 10.973], [3.438, 10.253, 11.237], [0.722, 2.851, 18.337], [9.667, 4.363, 6.425], [8.791, 8.791, 8.568], [2.276, 4.159, 11.798], [9.619, 6.216, 8.088], [8.195, 3.984, 7.046], [2.806, 8.872, 10.66], [8.882, 0.385, 5.474], [7.023, 5.058, 6.689], [0.255, 4.336, 9.929], [2.601, 3.229, 6.209], [4.865, 3.01, 16.168], [8.956, 2.841, 11.004], [2.325, 1.642, 6.31], [0.304, 5.774, 12.135], [7.65, 1.052, 6.319], [9.756, 3.062, 17.597], [9.894, 7.629, 8.824], [6.754, 9.911, 13.307], [5.708, 5.776, 7.277], [1.197, 8.036, 6.549], [7.04, 4.477, 17.409], [0.794, 8.129, 8.146], [0.125, 5.529, 6.994], [5.041, 10.014, 11.464], [8.999, 10.402, 8.574], [2.305, 1.253, 7.913], [0.714, 4.285, 19.16], [0.942, 1.291, 5.567], [7.701, 0.554, 7.871], [5.988, 5.991, 8.865], [3.509, 1.893, 8.82], [7.165, 1.069, 11.286], [6.685, 7.078, 11.403], [3.184, 7.358, 10.213], [0.524, 9.231, 5.696], [6.062, 0.484, 12.313], [4.509, 4.419, 15.328], [9.012, 7.387, 12.991], [8.339, 3.732, 8.642], [8.715, 7.052, 14.639], [3.242, 3.494, 8.829], [4.696, 9.592, 7.386], [5.389, 7.23, 6.616], [7.774, 2.646, 6.266], [4.857, 0.524, 6.684], [4.173, 8.086, 7.293], [8.586, 5.377, 10.91], [3.883, 7.493, 8.787], [3.593, 0.827, 5.701], [9.144, 4.101, 10.033], [9.372, 5.598, 14.907], [9.444, 6.584, 11.646], [1.544, 5.079, 7.654], [6.196, 0.616, 5.786], [2.765, 10.497, 12.687], [4.322, 6.605, 11.055], [9.91, 7.548, 10.44], [0.556, 6.672, 5.928], [9.336, 0.395, 10.073], [1.923, 6.352, 10.195], [10.387, 0.167, 6.054], [2.803, 8.039, 6.432], [2.924, 4.26, 7.424], [8.775, 1.264, 11.314], [10.269, 0.291, 7.664], [5.051, 9.729, 20.189], [8.502, 0.866, 20.744], [6.102, 4.47, 21.703], [2.809, 1.093, 15.072], [1.827, 6.216, 22.68], [5.078, 6.195, 20.317], [4.615, 5.696, 16.31], [5.337, 6.222, 18.045], [6.814, 2.509, 16.87], [0.68, 8.14, 16.659], [2.033, 2.67, 17.453], [1.404, 7.932, 18.75], [9.512, 0.967, 22.457], [1.601, 8.344, 14.93], [3.224, 0.56, 18.828], [6.1, 0.969, 21.71], [8.298, 2.717, 22.804], [3.157, 7.968, 22.641], [6.99, 6.222, 21.084], [8.462, 7.992, 20.609], [0.392, 1.381, 19.101], [1.828, 9.713, 22.683], [4.103, 7.952, 20.827], [6.991, 2.718, 21.085], [1.417, 9.973, 18.989], [8.296, 6.212, 22.8], [9.593, 6.429, 18.154], [7.237, 6.243, 19.1], [7.109, 7.187, 14.624], [4.181, 9.828, 16.365], [9.514, 4.468, 22.445], [9.337, 8.076, 15.786], [3.537, 1.425, 16.886], [3.153, 0.965, 22.631], [0.076, 2.71, 21.741], [6.502, 7.977, 17.467], [6.991, 9.719, 21.088], [8.509, 4.517, 20.621], [2.58, 6.279, 20.769], [8.296, 9.713, 22.81], [0.075, 6.215, 21.744], [0.074, 9.713, 21.753], [6.1, 7.969, 21.712], [0.788, 4.463, 23.517], [4.062, 4.398, 20.784], [4.036, 1.059, 20.758], [6.152, 8.025, 13.12], [8.7, 4.642, 18.54], [3.093, 9.564, 14.587], [8.131, 0.934, 16.888], [9.513, 7.968, 22.453], [8.346, 7.988, 18.466], [3.155, 4.469, 22.629], [1.458, 6.215, 16.748], [5.498, 1.103, 17.648], [4.191, 7.855, 18.636], [3.013, 4.1, 14.767], [5.864, 4.484, 11.051], [1.83, 5.923, 18.702], [2.559, 9.634, 20.792], [0.787, 0.968, 23.526], [8.857, 0.868, 18.67], [7.301, 9.849, 19.034], [7.701, 2.669, 15.013], [3.627, 4.996, 18.75], [1.826, 2.714, 22.678], [0.786, 7.962, 23.525], [4.356, 8.296, 13.789], [5.308, 9.551, 18.008], [5.089, 2.727, 20.19], [7.615, 2.557, 19.055], [2.692, 2.716, 20.844], [1.536, 9.976, 17.043], [6.683, 3.582, 12.802], [9.526, 1.642, 14.796], [0.983, 5.327, 14.503], [5.469, 4.658, 14.067], [9.41, 0.991, 12.756], [0.525, 3.202, 14.2], [2.521, 2.52, 13.288], [9.816, 9.461, 18.406], [5.348, 1.808, 12.949]]}, "structure_after_r2SCAN": {"cell_angstrom": [10.5, 10.5, 29.0], "elements": "O O Si O Si Si Si O O O O Si O O O O O O O Si O Si O Si O Si Si O O Si O Si O O O O O Si O O Si O Si Si O O Si O O O O Si Si O O O Si O Si O O O O O O O O Si O Si Si O O O O O Hf O O Hf Hf Hf O O Hf O O O O O Hf O O Hf Hf Hf Hf O O O O O Hf O Hf O O O Hf O O O O O O O Hf Hf Hf Hf Hf O Hf Hf O O O O O O Hf O O Hf O O O Hf O O Hf O O O O Bi Bi Bi O O O Bi O O", "tags": "1010111001001001011010101001001001000011101110100000010011100111011000101121211111112112222112121211112112212112222211111121211111112111122111111111111111", "positions_angstrom": [[3.356, 1.081, 10.245], [4.858, 1.587, 7.942], [5.763, 5.978, 10.495], [4.294, 5.002, 7.02], [1.273, 5.037, 10.904], [3.361, 10.187, 11.154], [0.621, 2.672, 17.96], [9.667, 4.363, 6.425], [8.791, 8.791, 8.568], [2.263, 4.171, 11.756], [9.619, 6.216, 8.088], [8.195, 3.984, 7.046], [2.685, 8.849, 10.545], [8.882, 0.385, 5.474], [7.023, 5.058, 6.689], [0.235, 4.252, 9.903], [2.601, 3.229, 6.209], [4.802, 2.872, 15.86], [8.886, 2.753, 10.99], [2.325, 1.642, 6.31], [0.272, 5.754, 12.036], [7.65, 1.052, 6.319], [9.712, 2.932, 17.126], [9.894, 7.629, 8.824], [6.56, 9.715, 13.286], [5.708, 5.776, 7.277], [1.197, 8.036, 6.549], [6.94, 4.325, 17.086], [0.794, 8.129, 8.146], [0.125, 5.529, 6.994], [4.958, 9.875, 11.374], [8.999, 10.402, 8.574], [2.305, 1.253, 7.913], [0.55, 4.063, 18.847], [0.942, 1.291, 5.567], [7.701, 0.554, 7.871], [5.988, 5.991, 8.865], [3.509, 1.893, 8.82], [7.167, 0.87, 11.288], [6.715, 7.0, 11.35], [3.157, 7.346, 10.188], [0.524, 9.231, 5.696], [5.987, 0.324, 12.258], [4.375, 4.266, 15.036], [8.985, 7.32, 12.962], [8.339, 3.732, 8.642], [8.514, 6.899, 14.508], [3.242, 3.494, 8.829], [4.696, 9.592, 7.386], [5.389, 7.23, 6.616], [7.774, 2.646, 6.266], [4.857, 0.524, 6.684], [4.173, 8.086, 7.293], [8.557, 5.293, 10.907], [3.883, 7.493, 8.787], [3.593, 0.827, 5.701], [9.127, 4.026, 10.038], [9.286, 5.514, 14.83], [9.38, 6.541, 11.604], [1.544, 5.079, 7.654], [6.196, 0.616, 5.786], [2.634, 10.368, 12.577], [4.345, 6.709, 11.094], [9.872, 7.521, 10.43], [0.556, 6.672, 5.928], [9.387, 0.366, 10.055], [1.942, 6.293, 10.132], [10.387, 0.167, 6.054], [2.803, 8.039, 6.432], [2.924, 4.26, 7.424], [8.762, 1.162, 11.296], [10.269, 0.291, 7.664], [4.992, 9.56, 19.801], [8.429, 0.672, 20.344], [6.045, 4.287, 21.291], [2.537, 0.974, 14.866], [1.771, 6.034, 22.268], [5.028, 6.01, 19.901], [4.46, 5.551, 15.995], [5.255, 6.072, 17.679], [6.733, 2.353, 16.564], [0.493, 7.853, 16.429], [1.973, 2.54, 17.145], [1.32, 7.729, 18.464], [9.456, 0.785, 22.046], [1.24, 8.053, 14.613], [3.137, 0.387, 18.439], [6.044, 0.787, 21.298], [8.242, 2.535, 22.392], [3.1, 7.785, 22.229], [6.933, 6.04, 20.673], [8.412, 7.824, 20.222], [0.299, 1.181, 18.665], [1.771, 9.531, 22.271], [4.048, 7.776, 20.425], [6.934, 2.536, 20.673], [1.365, 9.763, 18.601], [8.24, 6.029, 22.388], [9.601, 6.263, 17.851], [7.202, 6.118, 18.684], [6.911, 6.966, 14.378], [4.071, 9.753, 16.022], [9.458, 4.285, 22.033], [8.974, 7.9, 15.792], [3.488, 1.328, 16.561], [3.096, 0.783, 22.219], [0.019, 2.527, 21.33], [6.349, 7.798, 17.05], [6.934, 9.537, 20.676], [8.436, 4.35, 20.214], [2.531, 6.096, 20.394], [8.239, 9.531, 22.399], [0.018, 6.033, 21.332], [0.018, 9.531, 21.341], [6.043, 7.787, 21.3], [0.731, 4.28, 23.106], [4.004, 4.209, 20.379], [3.981, 0.878, 20.357], [5.847, 7.88, 12.981], [8.665, 4.493, 18.146], [2.73, 9.395, 14.452], [8.023, 0.735, 16.531], [9.456, 7.785, 22.042], [8.242, 7.813, 17.946], [3.098, 4.287, 22.218], [1.405, 6.006, 16.478], [5.441, 0.937, 17.344], [4.086, 7.704, 18.269], [2.872, 3.895, 14.562], [5.738, 4.434, 10.924], [1.694, 5.712, 18.418], [2.505, 9.453, 20.392], [0.73, 0.785, 23.115], [8.774, 0.618, 18.289], [7.242, 9.625, 18.62], [7.657, 2.577, 14.752], [3.506, 4.805, 18.403], [1.77, 2.532, 22.266], [0.729, 7.78, 23.113], [4.055, 8.169, 13.698], [5.205, 9.39, 17.616], [5.036, 2.544, 19.775], [7.594, 2.378, 18.661], [2.63, 2.534, 20.436], [1.51, 9.623, 16.647], [6.58, 3.447, 12.614], [9.524, 1.589, 14.678], [0.915, 5.235, 14.277], [5.3, 4.555, 13.769], [9.454, 0.832, 12.688], [0.397, 3.125, 13.907], [2.34, 2.377, 13.072], [9.775, 9.267, 18.025], [5.264, 1.67, 12.814]]}, "run_times": ["melt and quench of 2 cells with the learned potential PET-MAD, 64 runs (154 atoms): 1,754 to 5,091 s each on 4 vCPUs (AMD EPYC, Intel Xeon).", "r²SCAN relaxation, 128 runs (154 atoms): 95 to 1,143 s each on 16 vCPUs (AMD EPYC, Intel Xeon).", "HSE06 single point, 4 runs (154 atoms): 344 to 1,081 s each on 16 vCPUs (AMD EPYC, Intel Xeon)."]}